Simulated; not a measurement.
{"formula": "NaNbO3", "space_group": "Pbcm", "property": "a calculation that gave no result", "of": "the gap in a hybrid that is tuned to an exact condition in this crystal", "method": {"name": "an optimally tuned hybrid, starting from the crystal as relaxed in r²SCAN", "program": "Our DFT code; Quantum ESPRESSO 7.5 and the patched development version 8.0dev_s227 for the tuning; Wannier90 4.0.3", "in_general": "It is a PBE-based variant of Wing et al.'s hybrid (arXiv:2012.03278). Exact exchange has a share 1/ε∞ at long range. At short range it is tuned until removing an electron from a valence Wannier function costs its level's depth. Elements beyond Ni bring spin–orbit coupling. On 16 simple solids' measured cells, ours missed measured gaps by 0.13 eV on average, 0.4 at worst, allowing for omitted zero-point motion. Quantum ESPRESSO gives the energies, Wannier90 the function, pydefect the images' term and our DFT code the bands. Our own scripts find the share and the function's level and spread, and take spin–orbit coupling and off-mesh edges from a simpler hybrid."}, "notes": ["Its times may leave out other runs that it had begun."], "structure": {"cell": {"a": 5.503, "b": 5.579, "c": 15.452}, "sites": [["Na", "4c", 0.2582, 0.25, 0], ["Na", "4d", 0.2598, 0.2034, 0.25], ["Nb", "8e", 0.2438, 0.724, 0.1252], ["O", "4c", 0.6827, 0.25, 0], ["O", "4d", 0.1812, 0.7752, 0.25], ["O", "8e", 0.0411, 0.0449, 0.1079], ["O", "8e", 0.4579, 0.0337, 0.6428]], "relaxed_in": "r²SCAN", "starting_structure": "a measured one from the Crystallography Open Database"}, "notes_on_the_results": {"notes": ["The electrons did not reach self-consistency in the tuning's supercell."]}, "run_times": {"this_calculation": ["Our DFT code, r²SCAN DFPT permittivity and Born charges with their ground state (40 atoms, 32 k-points, further k-points of its own for the field's response): 70 s on 16 vCPUs (Intel Xeon)."]}}